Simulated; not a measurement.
{"series": "A surface atom desorbs with its end groups (the surface: bare GaP(110); the earlier steps: 1 × X₂ on one Ga; what leaves with it: X; the atom: Ga)", "what_changes": "the halogen X", "about": "These values are gathered from the members' own records, and the series may have further members that aren't given here. A pair of members is compared in the methods that have both. The methods disagree on it if two put it in opposite orders, each by more than any stated margin, and it's otherwise too close to tell if one is within that margin. Signs are counted likewise. A percentage is null where the mean size is within the margin. Agreement between methods doesn't show that they're right.", "quantities": [{"quantity": "the largest rise on the whole way from the reactants to the products, any desorption included, in eV", "methods_and_checks": ["Plane-wave PAW DFT on slabs in the DFT code, with no zero-point terms. A learned potential proposed the structures, r²SCAN+rVV10 converged them, and any other method is a single point on those. This sort of step hasn't been checked against measurements. Where 17 saddles from the same search were set against experiments, mostly for small molecules on silicon and metals, r²SCAN+rVV10's energy from the gas was off by 0.38 eV on average (70% of their mean size), and too low in 16. RPBE has no dispersion term, so can put a state that dispersion binds, as it does a large adsorbed molecule, far too high. The methods' agreement is therefore also counted without it."], "members": [{"member": "F", "note": "Its own record lists a doubt.", "r²SCAN+rVV10": 3.13, "HSE06-D3(BJ)": 3.36, "rev-vdW-DF2": 2.64, "RPBE": 2.65}, {"member": "Cl", "r²SCAN+rVV10": 3.19, "HSE06-D3(BJ)": 3.36, "rev-vdW-DF2": 2.57, "RPBE": 2.54}, {"member": "Br", "note": "Its own record lists a doubt.", "r²SCAN+rVV10": 3.17, "HSE06-D3(BJ)": 3.38, "rev-vdW-DF2": 2.51, "RPBE": 2.46}], "agreement": {"margin": 0.03, "all methods but RPBE": {"on_each_member's_sign": {"agree": 3, "disagree": 0}, "on_each_pair's_order": {"agree": 0, "disagree": 2, "too_close_to_tell": 1}}, "all methods": {"on_each_member's_sign": {"agree": 3, "disagree": 0}, "on_each_pair's_order": {"agree": 0, "disagree": 2, "too_close_to_tell": 1}}, "HSE06-D3(BJ) against r²SCAN+rVV10": {"on_each_member's_sign": {"agree": 3, "disagree": 0}, "on_each_pair's_order": {"agree": 0, "disagree": 0, "too_close_to_tell": 3}, "mean_difference": 0.203, "mean_absolute_difference_as_percent_of_the_mean_size": 6.4, "mean_absolute_difference_in_changes_between_members_as_percent_of_their_mean_size": 100.0}, "rev-vdW-DF2 against r²SCAN+rVV10": {"on_each_member's_sign": {"agree": 3, "disagree": 0}, "on_each_pair's_order": {"agree": 0, "disagree": 2, "too_close_to_tell": 1}, "mean_difference": -0.59, "mean_absolute_difference_as_percent_of_the_mean_size": 18.7, "mean_absolute_difference_in_changes_between_members_as_percent_of_their_mean_size": 283.3}, "RPBE against r²SCAN+rVV10": {"on_each_member's_sign": {"agree": 3, "disagree": 0}, "on_each_pair's_order": {"agree": 0, "disagree": 2, "too_close_to_tell": 1}, "mean_difference": -0.613, "mean_absolute_difference_as_percent_of_the_mean_size": 19.4, "mean_absolute_difference_in_changes_between_members_as_percent_of_their_mean_size": 383.3}}}, {"quantity": "the reaction energy, in eV", "methods_and_checks": ["Plane-wave PAW DFT on slabs in the DFT code, with no zero-point terms. A learned potential proposed the structures, r²SCAN+rVV10 converged them, and any other method is a single point on those. This sort of step hasn't been checked against measurements. Where 17 saddles from the same search were set against experiments, mostly for small molecules on silicon and metals, r²SCAN+rVV10's energy from the gas was off by 0.38 eV on average (70% of their mean size), and too low in 16. RPBE has no dispersion term, so can put a state that dispersion binds, as it does a large adsorbed molecule, far too high. The methods' agreement is therefore also counted without it."], "members": [{"member": "F", "note": "Its own record lists a doubt.", "r²SCAN+rVV10": 3.13, "HSE06-D3(BJ)": 3.22, "rev-vdW-DF2": 2.31, "RPBE": 1.86}, {"member": "Cl", "r²SCAN+rVV10": 3.19, "HSE06-D3(BJ)": 3.36, "rev-vdW-DF2": 2.41, "RPBE": 1.81}, {"member": "Br", "note": "Its own record lists a doubt.", "r²SCAN+rVV10": 3.17, "HSE06-D3(BJ)": 3.38, "rev-vdW-DF2": 2.39, "RPBE": 1.74}], "agreement": {"margin": 0.03, "all methods but RPBE": {"on_each_member's_sign": {"agree": 3, "disagree": 0}, "on_each_pair's_order": {"agree": 2, "disagree": 0, "too_close_to_tell": 1}}, "all methods": {"on_each_member's_sign": {"agree": 3, "disagree": 0}, "on_each_pair's_order": {"agree": 0, "disagree": 2, "too_close_to_tell": 1}}, "HSE06-D3(BJ) against r²SCAN+rVV10": {"on_each_member's_sign": {"agree": 3, "disagree": 0}, "on_each_pair's_order": {"agree": 2, "disagree": 0, "too_close_to_tell": 1}, "mean_difference": 0.157, "mean_absolute_difference_as_percent_of_the_mean_size": 5.0, "mean_absolute_difference_in_changes_between_members_as_percent_of_their_mean_size": 200.0}, "rev-vdW-DF2 against r²SCAN+rVV10": {"on_each_member's_sign": {"agree": 3, "disagree": 0}, "on_each_pair's_order": {"agree": 2, "disagree": 0, "too_close_to_tell": 1}, "mean_difference": -0.793, "mean_absolute_difference_as_percent_of_the_mean_size": 25.1, "mean_absolute_difference_in_changes_between_members_as_percent_of_their_mean_size": 66.7}, "RPBE against r²SCAN+rVV10": {"on_each_member's_sign": {"agree": 3, "disagree": 0}, "on_each_pair's_order": {"agree": 0, "disagree": 2, "too_close_to_tell": 1}, "mean_difference": -1.36, "mean_absolute_difference_as_percent_of_the_mean_size": 43.0, "mean_absolute_difference_in_changes_between_members_as_percent_of_their_mean_size": 266.7}}}]}